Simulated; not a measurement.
{"material": "amorphous Si₀.₇Ca₀.₃O₁.₇ on GaAs", "family": "amorphous insulators on silicon, germanium and other cubic channels", "design": {"channel": "GaAs", "host": "Si", "guest": "Ca", "share": 0.3, "nitrogen": 0}, "what": "one cell of amorphous Si₀.₇Ca₀.₃O₁.₇", "formula": "Ca13O73Si30", "method": "Quenched from the melt with the learned potential PET-MAD, which also gave the vibrations, and relaxed with its cell in r²SCAN (our DFT code). The gap with vibrations is from one snapshot, so its difference from the gap at rest is noisy. A gap is at Γ. It passes over one filled level for every 20 anions, and up to as many empty ones that are spread over fewer than ten atoms. The optical permittivity is from r²SCAN in VASP.", "check_against_measurements": {"summary": "This method failed its check, against internal photoemission from one group on 12 channels and photoemission from seven groups on silicon. Between channels, a change in the insulator's conduction edge over the channel's valence edge was 0.68 eV off (root mean square), where 0.5 was allowed and predicting no change gives 0.70. A change of insulator was 0.69 eV off for electrons, against 0.64, and 0.87 for holes, against 0.92. Without silica, both were about twice as far off as predicting no change. Against internal photoemission, the conduction edges of insulators other than silica lay 0.5 eV too low on silicon, on average, and 0.5 eV too high on germanium. Barriers for holes were 0.7 eV too high on average, and Al₂O₃'s and HfO₂'s on silicon 0.9 to 2.3 eV too high. Nine of the alloy channels weren't compared, SiGe among them. The channel's gap, which the barrier for electrons subtracts, is unchecked, as are the density, the permittivity and the bonds.", "properties": {}}, "caveats": ["By our own rule, a cell is partly crystallised if its cations' strongest Bragg peak is over half a perfect crystal's. Glassy ones have 0.15 to 0.4 of it, and some lie between.", "The hybrid's gaps of these glasses can miss those of real films by about 2 eV either way. Silica's is 9.9 eV against a measured 8.9 (Afanas'ev and Stesmans, 2000)."], "quench_ps": 14.1, "partly_crystallised": false, "density_g_cm3": 2.431, "optical_permittivity_zz": 2.338, "gap_ev": {"r2scan": 4.991, "hse06": 6.06, "dielectric_dependent_pbe0": 8.556, "dielectric_dependent_pbe0_with_vibrations": 8.186}, "cations": {"Ca": {"anions_around": 5.462, "median_bond_angstrom": 2.383}, "Si": {"anions_around": 4.033, "median_bond_angstrom": 1.627}}, "largest_force_left_ev_angstrom": 0.044, "structure_from_learned_potential": {"lattice_angstrom": [[12.021, 0.0, 0.0], [0.0, 12.021, 0.0], [0.0, 0.0, 12.021]], "sites_fractional": [["O", 0.8138, 0.7315, 0.9968], ["O", 0.6157, 0.4179, 0.1128], ["O", 0.7527, 0.2038, 0.6833], ["O", 0.0486, 0.4527, 0.043], ["O", 0.1912, 0.2281, 0.6973], ["O", 0.6832, 0.0195, 0.594], ["O", 0.9639, 0.888, 0.9887], ["Si", 0.9496, 0.4324, 0.6162], ["O", 0.2888, 0.6075, 0.2185], ["O", 0.9017, 0.7598, 0.3427], ["O", 0.6983, 0.2167, 0.0554], ["O", 0.8064, 0.586, 0.2284], ["O", 0.3406, 0.5569, 0.7557], ["O", 0.5286, 0.0229, 0.2729], ["Si", 0.365, 0.506, 0.6318], ["O", 0.1757, 0.9103, 0.0216], ["Si", 0.3745, 0.8415, 0.6213], ["Si", 0.0943, 0.8574, 0.9311], ["O", 0.5018, 0.4798, 0.6351], ["O", 0.3839, 0.9692, 0.6061], ["O", 0.2748, 0.3016, 0.0633], ["Si", 0.2432, 0.2833, 0.5863], ["Si", 0.243, 0.2127, 0.1636], ["Ca", 0.7068, 0.5814, 0.0542], ["Si", 0.8146, 0.989, 0.5855], ["O", 0.4397, 0.809, 0.9699], ["Si", 0.5917, 0.9788, 0.1597], ["O", 0.8923, 0.3208, 0.5642], ["O", 0.5979, 0.8105, 0.8173], ["Ca", 0.3451, 0.9947, 0.0157], ["Ca", 0.5715, 0.1264, 0.9121], ["Si", 0.0244, 0.4704, 0.9125], ["O", 0.2214, 0.7917, 0.3331], ["O", 0.8444, 0.9002, 0.4877], ["Si", 0.571, 0.4621, 0.5108], ["O", 0.9764, 0.7168, 0.1462], ["Ca", 0.1541, 0.601, 0.0902], ["O", 0.1435, 0.2386, 0.8911], ["O", 0.14, 0.5142, 0.8525], ["O", 0.4222, 0.7184, 0.3574], ["Si", 0.4863, 0.7693, 0.0915], ["O", 0.4838, 0.3751, 0.4508], ["Ca", 0.0132, 0.2642, 0.043], ["O", 0.0014, 0.2853, 0.3271], ["O", 0.3749, 0.8023, 0.1669], ["Ca", 0.3672, 0.0993, 0.7276], ["O", 0.5222, 0.0358, 0.0632], ["O", 0.2211, 0.2875, 0.2719], ["O", 0.2762, 0.4121, 0.604], ["Si", 0.4745, 0.8538, 0.8441], ["Si", 0.9121, 0.6599, 0.2534], ["Ca", 0.0392, 0.9895, 0.1389], ["Ca", 0.7751, 0.8703, 0.8547], ["O", 0.0573, 0.8515, 0.4732], ["O", 0.1081, 0.8798, 0.8042], ["O", 0.1497, 0.4453, 0.3916], ["O", 0.3536, 0.5943, 0.5308], ["Si", 0.6532, 0.298, 0.1594], ["O", 0.8975, 0.1256, 0.1038], ["O", 0.2553, 0.8009, 0.5606], ["Si", 0.9418, 0.8767, 0.3969], ["Si", 0.4631, 0.1398, 0.2555], ["O", 0.3143, 0.3736, 0.8605], ["O", 0.9613, 0.9751, 0.3106], ["O", 0.8669, 0.7164, 0.7575], ["O", 0.5358, 0.2393, 0.202], ["Si", 0.837, 0.5919, 0.7955], ["Ca", 0.8696, 0.1487, 0.3092], ["O", 0.8635, 0.9466, 0.7001], ["O", 0.7482, 0.2932, 0.2554], ["O", 0.9198, 0.5534, 0.899], ["O", 0.1369, 0.1444, 0.1246], ["O", 0.0625, 0.3872, 0.6743], ["Si", 0.9402, 0.7536, 0.0195], ["O", 0.586, 0.1992, 0.5247], ["Ca", 0.4263, 0.493, 0.1212], ["O", 0.5593, 0.5881, 0.4587], ["Si", 0.1719, 0.777, 0.4586], ["O", 0.3468, 0.1261, 0.183], ["O", 0.7464, 0.038, 0.9467], ["Si", 0.6388, 0.1423, 0.6366], ["O", 0.0626, 0.7213, 0.9589], ["O", 0.3894, 0.7957, 0.7514], ["O", 0.8708, 0.5046, 0.6946], ["Si", 0.0733, 0.2782, 0.7677], ["O", 0.528, 0.6437, 0.091], ["Si", 0.0684, 0.5458, 0.4187], ["O", 0.987, 0.3503, 0.8608], ["O", 0.7203, 0.0253, 0.1686], ["Si", 0.4534, 0.668, 0.4751], ["O", 0.4777, 0.7654, 0.5646], ["Si", 0.273, 0.2647, 0.9292], ["O", 0.3103, 0.5554, 0.9829], ["O", 0.8784, 0.1049, 0.5394], ["O", 0.4215, 0.1787, 0.376], ["O", 0.449, 0.9825, 0.8512], ["O", 0.5881, 0.8448, 0.1428], ["Si", 0.8776, 0.2052, 0.6327], ["Ca", 0.9965, 0.8204, 0.6753], ["Si", 0.3235, 0.7259, 0.2668], ["Ca", 0.8147, 0.4313, 0.3643], ["O", 0.3543, 0.1626, 0.9136], ["Ca", 0.5684, 0.6427, 0.7448], ["O", 0.1283, 0.6502, 0.4757], ["O", 0.5496, 0.1492, 0.7318], ["Si", 0.772, 0.098, 0.0617], ["O", 0.0095, 0.5766, 0.3016], ["O", 0.9763, 0.1906, 0.7235], ["O", 0.969, 0.5057, 0.502], ["Si", 0.2755, 0.5043, 0.866], ["Si", 0.4676, 0.2439, 0.482], ["O", 0.7105, 0.5742, 0.8364], ["O", 0.1665, 0.2545, 0.4805], ["Si", 0.1258, 0.314, 0.3649], ["O", 0.6963, 0.4308, 0.5044], ["O", 0.3678, 0.2268, 0.5743]]}, "structure_after_r2scan": {"lattice_angstrom": [[11.618, 0.011, 0.003], [0.011, 12.396, 0.032], [0.003, 0.032, 12.008]], "sites_fractional": [["O", 0.8111, 0.7312, 0.9941], ["O", 0.6187, 0.4136, 0.1069], ["O", 0.7488, 0.1935, 0.6946], ["O", 0.0484, 0.454, 0.0453], ["O", 0.1923, 0.2312, 0.7001], ["O", 0.6798, 0.0202, 0.5936], ["O", 0.962, 0.8841, 0.9884], ["Si", 0.9425, 0.4267, 0.62], ["O", 0.2928, 0.6028, 0.2211], ["O", 0.8912, 0.7674, 0.3338], ["O", 0.6982, 0.2139, 0.0476], ["O", 0.8006, 0.589, 0.2237], ["O", 0.3495, 0.5541, 0.7586], ["O", 0.5302, 0.0258, 0.2723], ["Si", 0.3706, 0.504, 0.6339], ["O", 0.1771, 0.9135, 0.0204], ["Si", 0.3733, 0.8362, 0.6226], ["Si", 0.097, 0.8568, 0.9303], ["O", 0.5112, 0.4784, 0.6333], ["O", 0.3841, 0.96, 0.6061], ["O", 0.2807, 0.301, 0.065], ["Si", 0.2438, 0.2885, 0.5899], ["Si", 0.2436, 0.217, 0.166], ["Ca", 0.7102, 0.5792, 0.046], ["Si", 0.8151, 0.9891, 0.5826], ["O", 0.4382, 0.8112, 0.9729], ["Si", 0.5923, 0.9793, 0.159], ["O", 0.8856, 0.3151, 0.5759], ["O", 0.5967, 0.8167, 0.8164], ["Ca", 0.3422, 0.0039, 0.0156], ["Ca", 0.5687, 0.1244, 0.9058], ["Si", 0.0225, 0.47, 0.9145], ["O", 0.2131, 0.7774, 0.3326], ["O", 0.836, 0.9121, 0.4754], ["Si", 0.5783, 0.462, 0.5074], ["O", 0.9784, 0.7116, 0.1453], ["Ca", 0.1554, 0.6007, 0.0895], ["O", 0.1448, 0.2453, 0.8948], ["O", 0.1409, 0.5127, 0.8524], ["O", 0.4226, 0.7173, 0.3628], ["Si", 0.4873, 0.7707, 0.0935], ["O", 0.487, 0.3758, 0.4504], ["Ca", 0.0083, 0.2703, 0.0449], ["O", 0.9977, 0.2982, 0.3274], ["O", 0.3714, 0.7956, 0.1701], ["Ca", 0.3537, 0.0907, 0.7223], ["O", 0.5234, 0.0349, 0.0604], ["O", 0.2232, 0.2919, 0.273], ["O", 0.279, 0.4125, 0.6098], ["Si", 0.4687, 0.8556, 0.8463], ["Si", 0.9059, 0.6639, 0.2535], ["Ca", 0.0396, 0.9944, 0.1318], ["Ca", 0.7782, 0.8716, 0.8539], ["O", 0.0502, 0.846, 0.4699], ["O", 0.1108, 0.8792, 0.803], ["O", 0.1531, 0.4527, 0.388], ["O", 0.3537, 0.5917, 0.5349], ["Si", 0.6569, 0.2959, 0.1512], ["O", 0.9012, 0.1265, 0.0992], ["O", 0.2513, 0.7957, 0.561], ["Si", 0.9366, 0.8792, 0.3889], ["Si", 0.4668, 0.1415, 0.2571], ["O", 0.3208, 0.3757, 0.8639], ["O", 0.9655, 0.975, 0.3045], ["O", 0.8689, 0.7108, 0.7549], ["O", 0.5399, 0.2374, 0.2005], ["Si", 0.834, 0.5915, 0.7946], ["Ca", 0.8758, 0.1511, 0.3051], ["O", 0.8657, 0.9358, 0.6923], ["O", 0.7587, 0.2916, 0.2432], ["O", 0.9163, 0.5532, 0.9012], ["O", 0.1333, 0.1517, 0.1275], ["O", 0.0606, 0.3852, 0.6791], ["Si", 0.9407, 0.7534, 0.0203], ["O", 0.5939, 0.2039, 0.5257], ["Ca", 0.433, 0.4972, 0.1241], ["O", 0.5631, 0.5853, 0.4577], ["Si", 0.1656, 0.7695, 0.4593], ["O", 0.3462, 0.1286, 0.1862], ["O", 0.7485, 0.0377, 0.9418], ["Si", 0.6349, 0.138, 0.6372], ["O", 0.0677, 0.7245, 0.9588], ["O", 0.3838, 0.7935, 0.7541], ["O", 0.8648, 0.5024, 0.6968], ["Si", 0.0721, 0.2812, 0.7731], ["O", 0.5324, 0.649, 0.0922], ["Si", 0.0655, 0.5455, 0.4244], ["O", 0.9821, 0.3535, 0.8654], ["O", 0.7246, 0.0258, 0.1646], ["Si", 0.4558, 0.6644, 0.4786], ["O", 0.4796, 0.7576, 0.5704], ["Si", 0.2793, 0.2682, 0.9306], ["O", 0.3152, 0.5533, 0.9843], ["O", 0.8826, 0.1044, 0.5481], ["O", 0.4268, 0.1819, 0.3775], ["O", 0.4364, 0.9796, 0.8511], ["O", 0.5877, 0.8491, 0.1455], ["Si", 0.8765, 0.2012, 0.6416], ["Ca", 0.0023, 0.8112, 0.6738], ["Si", 0.3232, 0.7188, 0.2693], ["Ca", 0.8243, 0.4306, 0.3476], ["O", 0.3594, 0.1668, 0.9112], ["Ca", 0.5596, 0.6527, 0.7467], ["O", 0.1198, 0.6479, 0.4865], ["O", 0.5369, 0.1411, 0.7267], ["Si", 0.7728, 0.0976, 0.0561], ["O", 0.0012, 0.5824, 0.311], ["O", 0.9759, 0.1908, 0.7353], ["O", 0.9666, 0.494, 0.504], ["Si", 0.2807, 0.5023, 0.868], ["Si", 0.472, 0.2484, 0.482], ["O", 0.703, 0.5787, 0.8367], ["O", 0.1637, 0.2669, 0.483], ["Si", 0.1268, 0.3244, 0.3658], ["O", 0.7069, 0.4313, 0.492], ["O", 0.3695, 0.2296, 0.5741]]}, "run_times": ["r²SCAN and HSE06 on the channel's crystal in our DFT code (8 atoms): 46 s on 16 vCPUs (Intel Xeon).", "melt, quench and vibrations of the glass with PET-MAD, 6 runs (116 atoms): 2,373 to 3,043 s each on 4 vCPUs (AMD EPYC).", "r²SCAN relaxation of the glass in our DFT code, 6 runs (116 atoms): 282 to 1,093 s each on 16 vCPUs (AMD EPYC, Intel Xeon).", "levels of the glass in our DFT code, once with HSE06 and twice with dielectric-dependent PBE0, 6 runs (116 atoms): 269 to 482 s each on 16 vCPUs (AMD EPYC, Intel Xeon).", "melt and quench of the insulator on the channel with PET-MAD, 10 runs (243 atoms): 839 to 1,523 s each on 16 vCPUs (AMD EPYC, Intel Xeon).", "r²SCAN relaxation of the stack in our DFT code, 10 runs (243 atoms): 170 to 645 s each on 16 vCPUs (AMD EPYC, Intel Xeon)."]}